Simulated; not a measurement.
{"material": "amorphous HfO₂ on InGaSb₂", "family": "amorphous insulators on silicon, germanium and other cubic channels", "design": {"channel": "InGaSb2", "host": "Hf", "guest": null, "share": 0.5, "nitrogen": 0}, "what": "one periodic stack of amorphous HfO₂ and InGaSb₂(001), with two interfaces", "formula": "Ga24Hf54In24O120Sb40", "method": "A stack is periodic, with two abrupt interfaces on InGaSb₂(001), and has no native oxide, interlayer, hydrogen or fixed charge. Both of the channel's faces end in Ga and In. The insulator has just enough extra anions to take the electrons of the faces' cut bonds. The channel is an unstrained, ordered cell of eight atoms, and not a random alloy. The insulator was melted and quenched between the faces by the learned potential PET-MAD, with every mass set to 25 u, under restraints that keep the channel whole, its back bonds free of anions, the anions apart and the film unpolarised. Then r²SCAN relaxed it for up to about eight steps at one k-point, with the channel's inner planes held, and lined up the two sides by the potentials at their atoms. The insulator's edges are medians over 6 cells of the glass alone, which PET-MAD quenched and r²SCAN relaxed. They are from PBE0 with 1/ε∞ of exact exchange, in one snapshot of PET-MAD's zero-point and 300 K vibrations. The channel's edges are HSE06's at r²SCAN's lattice, with the valence edge raised as spin–orbit coupling raises r²SCAN's. The code is our DFT code, but for the channel's lattice and spin–orbit shift and the glass's ε∞, which are VASP's.", "check_against_measurements": {"summary": "This method failed its check, against internal photoemission from one group on 12 channels and photoemission from seven groups on silicon. Between channels, a change in the insulator's conduction edge over the channel's valence edge was 0.68 eV off (root mean square), where 0.5 was allowed and predicting no change gives 0.70. A change of insulator was 0.69 eV off for electrons, against 0.64, and 0.87 for holes, against 0.92. Without silica, both were about twice as far off as predicting no change. Against internal photoemission, the conduction edges of insulators other than silica lay 0.5 eV too low on silicon, on average, and 0.5 eV too high on germanium. Barriers for holes were 0.7 eV too high on average, and Al₂O₃'s and HfO₂'s on silicon 0.9 to 2.3 eV too high. Nine of the alloy channels weren't compared, SiGe among them. The channel's gap, which the barrier for electrons subtracts, is unchecked, as are the density, the permittivity and the bonds.", "properties": {}}, "caveats": ["The potential feels no long-range field, and it sets where the ions near the interface end up, and so the interface's dipole. Melting eight pairs again in r²SCAN moved their mean barriers by up to 0.7 eV, and the standard errors leave that out.", "A stack has a gap if r²SCAN gives it over 0.3 eV at its one k-point. The others are averaged in, and the mean is unsound if they are the majority.", "By our own rule, a cell is partly crystallised if its cations' strongest Bragg peak is over half a perfect crystal's. Glassy ones have 0.15 to 0.4 of it, and some lie between.", "The hybrid's gaps of these glasses can miss those of real films by about 2 eV either way. Silica's is 9.9 eV against a measured 8.9 (Afanas'ev and Stesmans, 2000)."], "caution": "Some of these results are doubtful; see the notes after them.", "this_stack": {"electron_barrier_ev": 2.926, "hole_barrier_ev": 3.188, "r2scan_gap_at_one_k_point_ev": 0.91}, "mean_of_all_stacks": {"electron_barrier_ev": 2.928, "hole_barrier_ev": 3.184, "percent_with_a_gap": 100.0}, "partly_crystallised": false, "strongest_bragg_peak_of_the_cations": 0.212, "mean_atom_of_the_channel_faces": {"bonds_to_insulator_anions": 2.375, "bonds_to_insulator_cations": 0.125, "bonds_along_the_face": 0.0, "share_with_under_four_bonds": 0.062}, "largest_force_left_ev_angstrom": 0.076, "quench_ps": 14.1, "structure_from_learned_potential": {"lattice_angstrom": [[12.697, 0.0, 0.0], [0.0, 12.697, 0.0], [0.0, 0.0, 32.244]], "sites_fractional": [["Ga", 0.0041, 0.9416, 0.5009], ["In", 0.2447, 0.2521, 0.5156], ["Ga", 0.0589, 0.5456, 0.48], ["In", 0.2963, 0.7306, 0.5002], ["Ga", 0.5103, 0.0384, 0.4773], ["In", 0.7522, 0.2374, 0.5001], ["Ga", 0.5408, 0.5328, 0.4806], ["In", 0.7716, 0.7497, 0.4858], ["Sb", 0.1287, 0.3642, 0.4459], ["Sb", 0.3577, 0.1426, 0.4435], ["Sb", 0.1386, 0.8569, 0.4475], ["Sb", 0.3933, 0.6245, 0.4357], ["Sb", 0.6234, 0.3621, 0.4457], ["Sb", 0.8926, 0.105, 0.4534], ["Sb", 0.6224, 0.8826, 0.4434], ["Sb", 0.9002, 0.626, 0.4374], ["Ga", 0.9971, 0.2444, 0.3984], ["In", 0.2432, 0.9967, 0.3944], ["Ga", 0.0111, 0.76, 0.393], ["In", 0.2487, 0.4956, 0.3936], ["Ga", 0.4969, 0.2521, 0.3947], ["In", 0.7584, 0.0074, 0.395], ["Ga", 0.5059, 0.7579, 0.3926], ["In", 0.75, 0.4953, 0.395], ["Sb", 0.1164, 0.125, 0.3446], ["Sb", 0.3836, 0.375, 0.3446], ["Sb", 0.1164, 0.625, 0.3446], ["Sb", 0.3836, 0.875, 0.3446], ["Sb", 0.6164, 0.125, 0.3446], ["Sb", 0.8836, 0.375, 0.3446], ["Sb", 0.6164, 0.625, 0.3446], ["Sb", 0.8836, 0.875, 0.3446], ["Ga", 0.0, 0.0, 0.2953], ["In", 0.25, 0.25, 0.2953], ["Ga", 0.0, 0.5, 0.2953], ["In", 0.25, 0.75, 0.2953], ["Ga", 0.5, 0.0, 0.2953], ["In", 0.75, 0.25, 0.2953], ["Ga", 0.5, 0.5, 0.2953], ["In", 0.75, 0.75, 0.2953], ["Sb", 0.1164, 0.375, 0.2461], ["Sb", 0.3836, 0.125, 0.2461], ["Sb", 0.1164, 0.875, 0.2461], ["Sb", 0.3836, 0.625, 0.2461], ["Sb", 0.6164, 0.375, 0.2461], ["Sb", 0.8836, 0.125, 0.2461], ["Sb", 0.6164, 0.875, 0.2461], ["Sb", 0.8836, 0.625, 0.2461], ["Ga", 0.0, 0.25, 0.1969], ["In", 0.25, 0.0, 0.1969], ["Ga", 0.0, 0.75, 0.1969], ["In", 0.25, 0.5, 0.1969], ["Ga", 0.5, 0.25, 0.1969], ["In", 0.75, 0.0, 0.1969], ["Ga", 0.5, 0.75, 0.1969], ["In", 0.75, 0.5, 0.1969], ["Sb", 0.1164, 0.125, 0.1477], ["Sb", 0.3836, 0.375, 0.1477], ["Sb", 0.1164, 0.625, 0.1477], ["Sb", 0.3836, 0.875, 0.1477], ["Sb", 0.6164, 0.125, 0.1477], ["Sb", 0.8836, 0.375, 0.1477], ["Sb", 0.6164, 0.625, 0.1477], ["Sb", 0.8836, 0.875, 0.1477], ["Ga", 0.0013, 0.0001, 0.0975], ["In", 0.2541, 0.2471, 0.0972], ["Ga", 0.9987, 0.502, 0.0983], ["In", 0.2418, 0.7596, 0.0998], ["Ga", 0.4981, 0.0036, 0.0983], ["In", 0.7411, 0.2551, 0.0975], ["Ga", 0.5039, 0.493, 0.0989], ["In", 0.7516, 0.7488, 0.0983], ["Sb", 0.1182, 0.3774, 0.0509], ["Sb", 0.385, 0.1237, 0.0445], ["Sb", 0.1157, 0.8784, 0.0459], ["Sb", 0.3874, 0.6312, 0.0592], ["Sb", 0.6026, 0.3668, 0.0424], ["Sb", 0.8661, 0.1139, 0.0526], ["Sb", 0.6166, 0.8774, 0.0525], ["Sb", 0.883, 0.6264, 0.0473], ["Ga", 0.9634, 0.2662, 0.0155], ["In", 0.2865, 0.9599, 0.9979], ["Ga", 0.9985, 0.7465, 0.9969], ["In", 0.224, 0.548, 0.0135], ["Ga", 0.5101, 0.2222, 0.9874], ["In", 0.7542, 0.977, 0.996], ["Ga", 0.4879, 0.7598, 0.0076], ["In", 0.7592, 0.4828, 0.0031], ["Hf", 0.9548, 0.9347, 0.9389], ["Hf", 0.7582, 0.9042, 0.8164], ["O", 0.4453, 0.4079, 0.6588], ["Hf", 0.5878, 0.6838, 0.55], ["Hf", 0.2542, 0.6322, 0.659], ["Hf", 0.1809, 0.5442, 0.5637], ["O", 0.421, 0.8297, 0.7733], ["Hf", 0.2936, 0.9039, 0.7925], ["O", 0.397, 0.073, 0.6838], ["Hf", 0.1724, 0.9019, 0.596], ["Hf", 0.6121, 0.3411, 0.7965], ["Hf", 0.5645, 0.1095, 0.6791], ["O", 0.8654, 0.9274, 0.6956], ["O", 0.0807, 0.231, 0.6319], ["O", 0.9746, 0.1279, 0.8733], ["O", 0.057, 0.3354, 0.8978], ["O", 0.6588, 0.9099, 0.9482], ["O", 0.283, 0.4818, 0.6233], ["Hf", 0.106, 0.2317, 0.7529], ["O", 0.1325, 0.6289, 0.613], ["O", 0.6879, 0.7226, 0.6968], ["O", 0.1575, 0.7411, 0.8667], ["Hf", 0.2016, 0.3364, 0.6125], ["Hf", 0.9127, 0.3745, 0.9312], ["Hf", 0.1579, 0.9035, 0.8769], ["O", 0.0122, 0.1345, 0.7816], ["Hf", 0.8108, 0.1301, 0.8856], ["O", 0.5664, 0.4405, 0.7517], ["Hf", 0.9908, 0.3459, 0.6551], ["Hf", 0.4404, 0.5067, 0.5927], ["O", 0.9645, 0.5257, 0.9265], ["O", 0.0693, 0.4317, 0.6054], ["Hf", 0.3154, 0.3885, 0.693], ["O", 0.5924, 0.1888, 0.7971], ["O", 0.1719, 0.6168, 0.5066], ["O", 0.4485, 0.2536, 0.9347], ["Hf", 0.3403, 0.1092, 0.6197], ["Hf", 0.1974, 0.6045, 0.8297], ["Hf", 0.5273, 0.0693, 0.8207], ["O", 0.3634, 0.2896, 0.7387], ["O", 0.5445, 0.7892, 0.6014], ["O", 0.0307, 0.5057, 0.5344], ["O", 0.8733, 0.3402, 0.5122], ["O", 0.1272, 0.6634, 0.9848], ["O", 0.5242, 0.8808, 0.894], ["O", 0.0566, 0.9854, 0.5526], ["Hf", 0.8783, 0.7889, 0.5776], ["O", 0.9192, 0.8891, 0.7986], ["O", 0.5814, 0.5911, 0.6021], ["Hf", 0.3615, 0.6694, 0.7546], ["Hf", 0.8251, 0.7839, 0.7177], ["Hf", 0.076, 0.4922, 0.7313], ["O", 0.7428, 0.8238, 0.8665], ["O", 0.6869, 0.2379, 0.5613], ["O", 0.4845, 0.8227, 0.6876], ["Hf", 0.9958, 0.616, 0.6438], ["O", 0.6507, 0.3422, 0.6326], ["O", 0.2161, 0.8511, 0.9322], ["O", 0.7349, 0.5977, 0.7853], ["Hf", 0.6482, 0.7732, 0.9124], ["Hf", 0.984, 0.0248, 0.8223], ["Hf", 0.7674, 0.2527, 0.6165], ["O", 0.4547, 0.3525, 0.8202], ["O", 0.7613, 0.3264, 0.7772], ["Hf", 0.0454, 0.7803, 0.7857], ["Hf", 0.8334, 0.0172, 0.6427], ["O", 0.3583, 0.9401, 0.6176], ["O", 0.764, 0.6669, 0.924], ["O", 0.0601, 0.8439, 0.7324], ["O", 0.5748, 0.2428, 0.7066], ["O", 0.0032, 0.3263, 0.7219], ["O", 0.1824, 0.1505, 0.7135], ["O", 0.3898, 0.8394, 0.9787], ["Hf", 0.3221, 0.1241, 0.7375], ["Hf", 0.0256, 0.8828, 0.674], ["Hf", 0.4484, 0.5897, 0.9245], ["O", 0.2341, 0.2034, 0.7908], ["O", 0.9352, 0.7392, 0.6744], ["O", 0.3138, 0.2815, 0.8655], ["Hf", 0.3231, 0.8864, 0.68], ["O", 0.762, 0.4537, 0.9395], ["Hf", 0.472, 0.3582, 0.8852], ["Hf", 0.5237, 0.2213, 0.5664], ["O", 0.5466, 0.4625, 0.9258], ["Hf", 0.3788, 0.8586, 0.9129], ["O", 0.1852, 0.3898, 0.7551], ["O", 0.9345, 0.4743, 0.765], ["O", 0.8231, 0.0479, 0.8297], ["O", 0.9838, 0.2366, 0.9602], ["O", 0.6018, 0.9389, 0.8043], ["O", 0.065, 0.0326, 0.9532], ["O", 0.8923, 0.8739, 0.991], ["O", 0.803, 0.8931, 0.6118], ["Hf", 0.0789, 0.1698, 0.9189], ["O", 0.3838, 0.0196, 0.9387], ["O", 0.2582, 0.7792, 0.6304], ["Hf", 0.9105, 0.6502, 0.9001], ["O", 0.5776, 0.6393, 0.8852], ["O", 0.2776, 0.9624, 0.7347], ["Hf", 0.6386, 0.5795, 0.738], ["O", 0.4977, 0.5466, 0.5349], ["O", 0.1923, 0.0636, 0.6015], ["O", 0.0333, 0.8286, 0.6113], ["O", 0.903, 0.6443, 0.5966], ["O", 0.4697, 0.3635, 0.5724], ["O", 0.5393, 0.6959, 0.9599], ["O", 0.8198, 0.2781, 0.8981], ["Hf", 0.5591, 0.698, 0.6533], ["O", 0.4554, 0.7648, 0.5315], ["O", 0.3638, 0.4662, 0.8944], ["O", 0.3501, 0.1837, 0.5636], ["O", 0.4099, 0.6544, 0.6366], ["O", 0.3223, 0.6239, 0.5665], ["Hf", 0.5868, 0.3929, 0.6834], ["O", 0.738, 0.7459, 0.5507], ["O", 0.3301, 0.5704, 0.8013], ["O", 0.2183, 0.2464, 0.934], ["O", 0.8904, 0.3478, 0.6018], ["O", 0.236, 0.3927, 0.5534], ["O", 0.2907, 0.7444, 0.7059], ["O", 0.1697, 0.553, 0.8931], ["O", 0.3028, 0.2512, 0.647], ["O", 0.1582, 0.3906, 0.6755], ["O", 0.2584, 0.836, 0.5508], ["O", 0.6411, 0.6371, 0.4917], ["O", 0.8348, 0.0369, 0.9349], ["O", 0.3148, 0.9074, 0.857], ["O", 0.311, 0.5862, 0.9594], ["O", 0.7095, 0.1152, 0.65], ["O", 0.2306, 0.7517, 0.7895], ["O", 0.5217, 0.6776, 0.7528], ["Hf", 0.5631, 0.0282, 0.9224], ["O", 0.8483, 0.2821, 0.6751], ["O", 0.3911, 0.0518, 0.79], ["O", 0.6008, 0.1153, 0.9716], ["O", 0.1943, 0.0694, 0.8879], ["O", 0.7342, 0.466, 0.7062], ["O", 0.1731, 0.9281, 0.663], ["O", 0.6583, 0.0788, 0.8784], ["O", 0.6251, 0.3951, 0.8567], ["O", 0.9918, 0.7619, 0.9367], ["O", 0.7211, 0.8288, 0.7628], ["Hf", 0.2042, 0.3919, 0.8924], ["O", 0.3204, 0.5433, 0.7118], ["O", 0.5469, 0.1232, 0.5187], ["O", 0.9581, 0.6892, 0.8415], ["O", 0.9117, 0.8383, 0.5197], ["O", 0.3533, 0.7064, 0.8998], ["Hf", 0.3254, 0.1498, 0.9048], ["O", 0.9554, 0.4913, 0.6806], ["O", 0.1962, 0.4305, 0.8329], ["Hf", 0.9821, 0.3639, 0.551], ["O", 0.566, 0.5585, 0.6823], ["Hf", 0.0381, 0.1137, 0.5914], ["O", 0.116, 0.6118, 0.6932], ["Hf", 0.1994, 0.6815, 0.928], ["Hf", 0.8408, 0.3729, 0.7298], ["Hf", 0.3851, 0.7803, 0.5885], ["O", 0.8856, 0.378, 0.9953], ["Hf", 0.8799, 0.587, 0.803], ["O", 0.9117, 0.705, 0.76], ["Hf", 0.3039, 0.3419, 0.7999], ["O", 0.5896, 0.9937, 0.7189], ["O", 0.4612, 0.1065, 0.8747], ["Hf", 0.5641, 0.8519, 0.7437], ["O", 0.0858, 0.2361, 0.5507], ["O", 0.9929, 0.0243, 0.6451], ["Hf", 0.6854, 0.5162, 0.8924], ["O", 0.5046, 0.1361, 0.6182], ["O", 0.1267, 0.9265, 0.8126], ["O", 0.0015, 0.9235, 0.8782], ["O", 0.8228, 0.5397, 0.8603], ["O", 0.876, 0.129, 0.5974], ["O", 0.0887, 0.602, 0.7842]]}, "structure_after_r2scan": {"lattice_angstrom": [[12.697, 0.0, 0.0], [0.0, 12.697, 0.0], [0.0, 0.0, 32.244]], "sites_fractional": [["Ga", 0.0073, 0.9317, 0.4994], ["In", 0.2285, 0.2466, 0.513], ["Ga", 0.0522, 0.5435, 0.4796], ["In", 0.3006, 0.7161, 0.5031], ["Ga", 0.5101, 0.0477, 0.484], ["In", 0.7611, 0.2402, 0.4965], ["Ga", 0.5422, 0.534, 0.4762], ["In", 0.7699, 0.7542, 0.484], ["Sb", 0.1222, 0.3655, 0.4445], ["Sb", 0.3574, 0.1424, 0.4458], ["Sb", 0.142, 0.8478, 0.4468], ["Sb", 0.3928, 0.6267, 0.4342], ["Sb", 0.6239, 0.3607, 0.4447], ["Sb", 0.8971, 0.1036, 0.452], ["Sb", 0.619, 0.8902, 0.4465], ["Sb", 0.8978, 0.629, 0.4365], ["Ga", 0.9965, 0.2444, 0.397], ["In", 0.2426, 0.9956, 0.3957], ["Ga", 0.0111, 0.7599, 0.392], ["In", 0.2477, 0.4947, 0.3936], ["Ga", 0.4961, 0.2514, 0.3947], ["In", 0.7571, 0.0074, 0.3954], ["Ga", 0.5074, 0.7616, 0.3929], ["In", 0.7509, 0.4955, 0.3949], ["Sb", 0.1164, 0.125, 0.3446], ["Sb", 0.3836, 0.375, 0.3446], ["Sb", 0.1164, 0.625, 0.3446], ["Sb", 0.3836, 0.875, 0.3446], ["Sb", 0.6164, 0.125, 0.3446], ["Sb", 0.8836, 0.375, 0.3446], ["Sb", 0.6164, 0.625, 0.3446], ["Sb", 0.8836, 0.875, 0.3446], ["Ga", 0.0, 0.0, 0.2953], ["In", 0.25, 0.25, 0.2953], ["Ga", 0.0, 0.5, 0.2953], ["In", 0.25, 0.75, 0.2953], ["Ga", 0.5, 0.0, 0.2953], ["In", 0.75, 0.25, 0.2953], ["Ga", 0.5, 0.5, 0.2953], ["In", 0.75, 0.75, 0.2953], ["Sb", 0.1164, 0.375, 0.2461], ["Sb", 0.3836, 0.125, 0.2461], ["Sb", 0.1164, 0.875, 0.2461], ["Sb", 0.3836, 0.625, 0.2461], ["Sb", 0.6164, 0.375, 0.2461], ["Sb", 0.8836, 0.125, 0.2461], ["Sb", 0.6164, 0.875, 0.2461], ["Sb", 0.8836, 0.625, 0.2461], ["Ga", 0.0, 0.25, 0.1969], ["In", 0.25, 0.0, 0.1969], ["Ga", 0.0, 0.75, 0.1969], ["In", 0.25, 0.5, 0.1969], ["Ga", 0.5, 0.25, 0.1969], ["In", 0.75, 0.0, 0.1969], ["Ga", 0.5, 0.75, 0.1969], ["In", 0.75, 0.5, 0.1969], ["Sb", 0.1164, 0.125, 0.1477], ["Sb", 0.3836, 0.375, 0.1477], ["Sb", 0.1164, 0.625, 0.1477], ["Sb", 0.3836, 0.875, 0.1477], ["Sb", 0.6164, 0.125, 0.1477], ["Sb", 0.8836, 0.375, 0.1477], ["Sb", 0.6164, 0.625, 0.1477], ["Sb", 0.8836, 0.875, 0.1477], ["Ga", 0.0008, 0.9997, 0.097], ["In", 0.2541, 0.2469, 0.0969], ["Ga", 0.9984, 0.5003, 0.098], ["In", 0.2413, 0.7604, 0.1], ["Ga", 0.4983, 0.0026, 0.0984], ["In", 0.7421, 0.2531, 0.0965], ["Ga", 0.5042, 0.4914, 0.099], ["In", 0.7513, 0.7487, 0.0979], ["Sb", 0.1162, 0.3738, 0.0496], ["Sb", 0.3836, 0.1189, 0.0439], ["Sb", 0.1113, 0.8732, 0.0444], ["Sb", 0.3856, 0.6278, 0.0594], ["Sb", 0.6002, 0.3632, 0.041], ["Sb", 0.8657, 0.1105, 0.0505], ["Sb", 0.6131, 0.8743, 0.0516], ["Sb", 0.8796, 0.6218, 0.0465], ["Ga", 0.9648, 0.2619, 0.0133], ["In", 0.2869, 0.9516, 0.9988], ["Ga", 0.9929, 0.74, 0.995], ["In", 0.2207, 0.5457, 0.0143], ["Ga", 0.5109, 0.2116, 0.9865], ["In", 0.7461, 0.9759, 0.9946], ["Ga", 0.4863, 0.7518, 0.0072], ["In", 0.7601, 0.475, 0.001], ["Hf", 0.9437, 0.9265, 0.9375], ["Hf", 0.7545, 0.8851, 0.8142], ["O", 0.438, 0.3842, 0.6655], ["Hf", 0.5912, 0.6801, 0.548], ["Hf", 0.2546, 0.6181, 0.6585], ["Hf", 0.1731, 0.5376, 0.5623], ["O", 0.4169, 0.8096, 0.7738], ["Hf", 0.2893, 0.886, 0.7932], ["O", 0.3914, 0.0595, 0.6845], ["Hf", 0.1707, 0.8876, 0.5958], ["Hf", 0.6074, 0.3295, 0.7948], ["Hf", 0.5607, 0.0933, 0.6771], ["O", 0.8606, 0.9105, 0.6946], ["O", 0.0881, 0.2226, 0.6271], ["O", 0.9689, 0.1154, 0.8698], ["O", 0.0538, 0.3235, 0.8943], ["O", 0.655, 0.8992, 0.9464], ["O", 0.2854, 0.4741, 0.6186], ["Hf", 0.1015, 0.2116, 0.7536], ["O", 0.1321, 0.6205, 0.6134], ["O", 0.6959, 0.6971, 0.6922], ["O", 0.1533, 0.7272, 0.8667], ["Hf", 0.2146, 0.327, 0.6089], ["Hf", 0.9104, 0.365, 0.9283], ["Hf", 0.151, 0.8907, 0.8773], ["O", 0.0042, 0.1121, 0.7784], ["Hf", 0.8053, 0.1202, 0.8818], ["O", 0.5636, 0.4242, 0.748], ["Hf", 0.9984, 0.3327, 0.6535], ["Hf", 0.4363, 0.5103, 0.5866], ["O", 0.9608, 0.5167, 0.9223], ["O", 0.0732, 0.4211, 0.6037], ["Hf", 0.3082, 0.3663, 0.6978], ["O", 0.583, 0.1779, 0.7963], ["O", 0.1642, 0.6155, 0.5057], ["O", 0.4491, 0.2401, 0.9334], ["Hf", 0.3299, 0.1055, 0.6225], ["Hf", 0.1957, 0.5907, 0.8295], ["Hf", 0.5275, 0.0553, 0.8212], ["O", 0.3643, 0.2668, 0.7422], ["O", 0.5501, 0.7812, 0.6018], ["O", 0.0243, 0.5038, 0.5341], ["O", 0.8731, 0.3493, 0.5096], ["O", 0.1211, 0.6551, 0.983], ["O", 0.5188, 0.8691, 0.8927], ["O", 0.0582, 0.9748, 0.551], ["Hf", 0.8824, 0.7767, 0.5762], ["O", 0.9135, 0.8704, 0.7964], ["O", 0.5815, 0.5834, 0.5983], ["Hf", 0.3612, 0.6529, 0.7534], ["Hf", 0.8248, 0.7653, 0.7166], ["Hf", 0.0778, 0.4753, 0.73], ["O", 0.7378, 0.8075, 0.8649], ["O", 0.7021, 0.2347, 0.5583], ["O", 0.4827, 0.8068, 0.6865], ["Hf", 0.9951, 0.6001, 0.6434], ["O", 0.6333, 0.3034, 0.6276], ["O", 0.2121, 0.8382, 0.9317], ["O", 0.738, 0.5768, 0.7794], ["Hf", 0.6419, 0.7609, 0.9117], ["Hf", 0.9772, 0.0061, 0.8206], ["Hf", 0.7758, 0.2364, 0.6159], ["O", 0.4512, 0.3446, 0.8194], ["O", 0.7558, 0.3117, 0.7741], ["Hf", 0.0438, 0.7637, 0.7846], ["Hf", 0.8311, 0.0014, 0.6426], ["O", 0.3593, 0.9318, 0.6183], ["O", 0.7572, 0.653, 0.9224], ["O", 0.0551, 0.831, 0.7318], ["O", 0.5759, 0.2228, 0.706], ["O", 0.0052, 0.3073, 0.7198], ["O", 0.1801, 0.1342, 0.7142], ["O", 0.3864, 0.8291, 0.9784], ["Hf", 0.3195, 0.1058, 0.7393], ["Hf", 0.0226, 0.8703, 0.6734], ["Hf", 0.4451, 0.5779, 0.9246], ["O", 0.2273, 0.1827, 0.7922], ["O", 0.9365, 0.7249, 0.6733], ["O", 0.3132, 0.2674, 0.8651], ["Hf", 0.3211, 0.8736, 0.6805], ["O", 0.7596, 0.4411, 0.9372], ["Hf", 0.4715, 0.3469, 0.8844], ["Hf", 0.5456, 0.233, 0.5748], ["O", 0.5452, 0.4512, 0.9246], ["Hf", 0.3741, 0.8464, 0.9129], ["O", 0.1881, 0.3704, 0.7543], ["O", 0.935, 0.4545, 0.7631], ["O", 0.816, 0.0291, 0.8277], ["O", 0.9812, 0.2279, 0.9578], ["O", 0.5996, 0.9241, 0.8023], ["O", 0.0565, 0.0221, 0.95], ["O", 0.8841, 0.8692, 0.99], ["O", 0.8056, 0.88, 0.61], ["Hf", 0.0731, 0.159, 0.9158], ["O", 0.3811, 0.0083, 0.9389], ["O", 0.2622, 0.7665, 0.6294], ["Hf", 0.9042, 0.6414, 0.8975], ["O", 0.5706, 0.6286, 0.8842], ["O", 0.2741, 0.945, 0.7354], ["Hf", 0.6392, 0.5611, 0.7331], ["O", 0.4979, 0.5441, 0.5306], ["O", 0.1874, 0.0453, 0.603], ["O", 0.0307, 0.8176, 0.6095], ["O", 0.9037, 0.6323, 0.5961], ["O", 0.4625, 0.3604, 0.5726], ["O", 0.5366, 0.6857, 0.9594], ["O", 0.8188, 0.2678, 0.8945], ["Hf", 0.5603, 0.6827, 0.6518], ["O", 0.4582, 0.7618, 0.5322], ["O", 0.3615, 0.4528, 0.8948], ["O", 0.295, 0.206, 0.5741], ["O", 0.4104, 0.6415, 0.6331], ["O", 0.3182, 0.6161, 0.5613], ["Hf", 0.5828, 0.3709, 0.6813], ["O", 0.7411, 0.7378, 0.5489], ["O", 0.3309, 0.563, 0.8022], ["O", 0.2132, 0.2349, 0.9325], ["O", 0.8927, 0.3368, 0.6007], ["O", 0.2209, 0.3893, 0.5478], ["O", 0.29, 0.7297, 0.7051], ["O", 0.1693, 0.5387, 0.8929], ["O", 0.296, 0.2414, 0.653], ["O", 0.1558, 0.3852, 0.6753], ["O", 0.2623, 0.8302, 0.5505], ["O", 0.641, 0.6378, 0.4885], ["O", 0.8262, 0.0307, 0.9315], ["O", 0.3078, 0.8929, 0.857], ["O", 0.3084, 0.5764, 0.9597], ["O", 0.705, 0.0976, 0.6473], ["O", 0.2227, 0.7368, 0.7882], ["O", 0.5218, 0.6613, 0.7473], ["Hf", 0.5583, 0.0167, 0.9213], ["O", 0.8507, 0.2658, 0.6729], ["O", 0.3912, 0.0323, 0.7901], ["O", 0.601, 0.1041, 0.97], ["O", 0.1903, 0.0574, 0.8869], ["O", 0.7317, 0.4421, 0.7018], ["O", 0.1713, 0.9099, 0.6628], ["O", 0.6503, 0.0689, 0.8757], ["O", 0.6228, 0.3856, 0.8545], ["O", 0.9799, 0.7534, 0.9351], ["O", 0.7153, 0.8098, 0.76], ["Hf", 0.2025, 0.3798, 0.892], ["O", 0.3169, 0.529, 0.7116], ["O", 0.5286, 0.1318, 0.5275], ["O", 0.9556, 0.6753, 0.8389], ["O", 0.9134, 0.8298, 0.518], ["O", 0.3513, 0.6942, 0.8993], ["Hf", 0.3213, 0.1366, 0.905], ["O", 0.9532, 0.4752, 0.6798], ["O", 0.1977, 0.4176, 0.8323], ["Hf", 0.9816, 0.3581, 0.5496], ["O", 0.5677, 0.5378, 0.6768], ["Hf", 0.0385, 0.1024, 0.5896], ["O", 0.1146, 0.5973, 0.6926], ["Hf", 0.1971, 0.6689, 0.9273], ["Hf", 0.8409, 0.356, 0.7278], ["Hf", 0.3904, 0.7825, 0.5896], ["O", 0.8882, 0.3739, 0.9923], ["Hf", 0.8807, 0.5686, 0.8008], ["O", 0.9127, 0.6855, 0.7579], ["Hf", 0.3009, 0.3208, 0.8014], ["O", 0.583, 0.9771, 0.7168], ["O", 0.4532, 0.0904, 0.8735], ["Hf", 0.5582, 0.8382, 0.7441], ["O", 0.0668, 0.2192, 0.5445], ["O", 0.9903, 0.0121, 0.6447], ["Hf", 0.6811, 0.5065, 0.8913], ["O", 0.4907, 0.1302, 0.6177], ["O", 0.122, 0.9115, 0.8125], ["O", 0.9942, 0.9098, 0.8769], ["O", 0.8162, 0.5299, 0.8575], ["O", 0.8743, 0.1152, 0.597], ["O", 0.0875, 0.5821, 0.7838]]}, "definitions": "The barrier for holes is the channel's valence edge less the insulator's, and that for electrons is the insulator's conduction edge less the channel's. By our own rule, the glass's valence edge passes over one filled level for every 20 anions, which in oxides usually puts it 0.2 to 0.7 eV under the highest, and with nitrogen can put it further. Its conduction edge passes over up to as many empty levels that are spread over fewer than ten atoms.", "notes_on_the_results": {"caveats": ["The channel has next to no gap in this calculation, and any that the real one has would lower the barrier for electrons."]}, "run_times": ["r²SCAN and HSE06 on the channel's crystal in our DFT code (8 atoms): 296 s on 16 vCPUs (Intel Xeon).", "melt, quench and vibrations of the glass with PET-MAD, 6 runs (99 atoms): 858 to 1,550 s each on 4 vCPUs (AMD EPYC, Intel Xeon).", "r²SCAN relaxation of the glass in our DFT code, 6 runs (99 atoms): 121 to 575 s each on 16 vCPUs (AMD EPYC, Intel Xeon).", "levels of the glass in our DFT code, once with HSE06 and twice with dielectric-dependent PBE0, 6 runs (99 atoms): 457 to 883 s each on 16 vCPUs (AMD EPYC, Intel Xeon).", "melt and quench of the insulator on the channel with PET-MAD, 10 runs (262 atoms): 839 to 2,691 s each on 16 vCPUs (AMD EPYC, Intel Xeon).", "r²SCAN relaxation of the stack in our DFT code, 10 runs (262 atoms): 435 to 2,194 s each on 16 vCPUs (AMD EPYC, Intel Xeon)."]}